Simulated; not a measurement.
{"series": "Conductors on both sides of about 20 Å of melt-quenched TaN", "what_changes": "the conductor", "about": "These values are gathered from the members' own records, and the series may have further members that aren't given here. A pair of members is compared in the methods that have both. The methods disagree on it if two put it in opposite orders, each by more than any stated margin, and it's otherwise too close to tell if one is within that margin. Signs are counted likewise. A percentage is null where the mean size is within the margin. Agreement between methods doesn't show that they're right.", "quantities": [{"quantity": "the specific resistance at 300 K, in fΩ m²", "methods_and_checks": ["Landauer transmission at zero bias between perfect leads, by plane-wave DFT, with every method on one structure. The value is 1/G − (1/G₁ + 1/G₂)/2, where G₁ and G₂ are the ballistic conductances of the two leads alone. Each quenched film is another random sample. In our first ten, a film's three samples spanned a median 19% in resistance, and 5% (but up to 42%) in rigid work. So a difference of that size between members may be chance, however well the methods agree on it. This method missed its lab check. On sharp joins of 27 pairs of elemental metals, the main method differed from the resistances measured in cold, mostly sputtered multilayers by a factor of 1.8 on average, with 16 too high, and several off by over threefold. A magnet counted by a quarter of the sum of its two spins' resistances. Without the 4 pairs that mix most in those samples the mean factor was 1.6. Where two pairs' measurements differ by over 75%, it ordered them rightly 83% of the time. Through a layer of h-BN it was many orders of magnitude under the one measurement, whose transferred sheet may not have been in clean contact. We found no usable measurement for a conducting liner, a residue or a compound's join."], "members": [{"member": "Cu(111)", "note": "The film is disordered, apart from any layering: in its most ordered slice of 16 heavy atoms, the strongest Bragg peak off the normal has 0.81 of a lattice's amplitude, against 0.73 for random places. Of its 65 N atoms, the lower lead bonds to 2 and the upper to 2. Other samples, in r²SCAN: 7.39 (0.56 J/m² higher) and 7.16 (0.73 J/m² higher).", "r²SCAN": 6.98, "PBEsol": 6.53, "LAK": 7.48}, {"member": "Ir(111)", "note": "The film is disordered, apart from any layering: in its most ordered slice of 16 heavy atoms, the strongest Bragg peak off the normal has 0.82 of a lattice's amplitude, against 0.73 for random places. Of its 64 N atoms, the lower lead bonds to 1 and the upper to 1. Other samples, in r²SCAN: 7.48 (0.01 J/m² higher) and 8.36 (0.38 J/m² higher).", "r²SCAN": 9.18, "PBEsol": 8.29, "LAK": 9.96}, {"member": "Mo(110)", "note": "The film is disordered, apart from any layering: in its most ordered slice of 16 heavy atoms, the strongest Bragg peak off the normal has 0.83 of a lattice's amplitude, against 0.72 for random places. Of its 70 N atoms, the lower lead bonds to 5 and the upper to 6. Other samples, in r²SCAN: 7.8 (0.23 J/m² higher) and 7.72 (0.38 J/m² higher).", "r²SCAN": 8.51, "PBEsol": 7.84, "LAK": 9.06}, {"member": "Rh(111)", "note": "The film is disordered, apart from any layering: in its most ordered slice of 16 heavy atoms, the strongest Bragg peak off the normal has 0.80 of a lattice's amplitude, against 0.73 for random places. Of its 63 N atoms, the lower lead bonds to none and the upper to none. Other samples, in r²SCAN: 8.98 (0.77 J/m² higher) and 10.3 (1.07 J/m² higher).", "r²SCAN": 8.52, "PBEsol": 7.88, "LAK": 9.09}, {"member": "Ru(0001)", "note": "The film is disordered, apart from any layering: in its most ordered slice of 16 heavy atoms, the strongest Bragg peak off the normal has 0.76 of a lattice's amplitude, against 0.74 for random places. Of its 63 N atoms, the lower lead bonds to 3 and the upper to 3. Other samples, in r²SCAN: 8.62 (0.22 J/m² higher) and 9.37 (0.24 J/m² higher).", "r²SCAN": 6.82, "PBEsol": 6.38, "LAK": 7.05}], "agreement": {"margin": 0.02, "all methods": {"on_each_member's_sign": {"agree": 5, "disagree": 0}, "on_each_pair's_order": {"agree": 9, "disagree": 0, "too_close_to_tell": 1}}, "PBEsol against r²SCAN": {"on_each_member's_sign": {"agree": 5, "disagree": 0}, "on_each_pair's_order": {"agree": 9, "disagree": 0, "too_close_to_tell": 1}, "mean_difference": -0.618, "mean_absolute_difference_as_percent_of_the_mean_size": 7.7, "mean_absolute_difference_in_changes_between_members_as_percent_of_their_mean_size": 17.9}, "LAK against r²SCAN": {"on_each_member's_sign": {"agree": 5, "disagree": 0}, "on_each_pair's_order": {"agree": 9, "disagree": 0, "too_close_to_tell": 1}, "mean_difference": 0.526, "mean_absolute_difference_as_percent_of_the_mean_size": 6.6, "mean_absolute_difference_in_changes_between_members_as_percent_of_their_mean_size": 18.7}}}, {"quantity": "the least rigid work of separation that was found, in J/m²", "methods_and_checks": ["Plane-wave DFT, at 0 K, with the other methods as single points. Each quenched film is another random sample. In our first ten, a film's three samples spanned a median 19% in resistance, and 5% (but up to 42%) in rigid work. So a difference of that size between members may be chance, however well the methods agree on it. The stack is parted at the weakest rigid cut that was found, which may run through the film, along one of its faces or just inside a lead. The rigid work of separation leaves each half's atoms as they were. Works of adhesion missed our lab check, on 12 similar pairs, nearly all with Cu. Clean cells at 0 K differed from the measurements, most of which were made hot, by 99% of their size on average (10 too high)."], "members": [{"member": "Cu(111)", "note": "The film is disordered, apart from any layering: in its most ordered slice of 16 heavy atoms, the strongest Bragg peak off the normal has 0.81 of a lattice's amplitude, against 0.73 for random places. Of its 65 N atoms, the lower lead bonds to 2 and the upper to 2. The cut parts the whole film cleanly from the lower lead. Other samples, in r²SCAN: 2.81 and 2.53.", "r²SCAN": 2.66, "PBEsol": 2.84, "RPBE": 2.05}, {"member": "Ir(111)", "note": "The film is disordered, apart from any layering: in its most ordered slice of 16 heavy atoms, the strongest Bragg peak off the normal has 0.82 of a lattice's amplitude, against 0.73 for random places. Of its 64 N atoms, the lower lead bonds to 1 and the upper to 1. The cut leaves the film whole, and tears 12 Ir from the upper lead (whose planes have 12). Other samples, in r²SCAN: 3.87 and 3.79.", "r²SCAN": 3.89, "PBEsol": 4.27, "RPBE": 3.13}, {"member": "Mo(110)", "note": "The film is disordered, apart from any layering: in its most ordered slice of 16 heavy atoms, the strongest Bragg peak off the normal has 0.83 of a lattice's amplitude, against 0.72 for random places. Of its 70 N atoms, the lower lead bonds to 5 and the upper to 6. The cut leaves 9 N + 9 Ta of the film below it and 61 N + 61 Ta above. Other samples, in r²SCAN: 5.12 and 4.76.", "r²SCAN": 4.26, "PBEsol": 4.4, "RPBE": 3.38}, {"member": "Rh(111)", "note": "The film is disordered, apart from any layering: in its most ordered slice of 16 heavy atoms, the strongest Bragg peak off the normal has 0.80 of a lattice's amplitude, against 0.73 for random places. Of its 63 N atoms, the lower lead bonds to none and the upper to none. The cut leaves the film whole, and tears 12 Rh from the lower lead (whose planes have 12). Other samples, in r²SCAN: 3.58 and 3.61.", "r²SCAN": 3.61, "PBEsol": 4.04, "RPBE": 2.88}, {"member": "Ru(0001)", "note": "The film is disordered, apart from any layering: in its most ordered slice of 16 heavy atoms, the strongest Bragg peak off the normal has 0.76 of a lattice's amplitude, against 0.74 for random places. Of its 63 N atoms, the lower lead bonds to 3 and the upper to 3. The cut leaves 55 N + 54 Ta of the film below it and 9 Ta + 8 N above. Other samples, in r²SCAN: 4.16 and 4.17.", "r²SCAN": 4.08, "PBEsol": 4.27, "RPBE": 3.29}], "agreement": {"margin": 0.05, "all methods": {"on_each_member's_sign": {"agree": 5, "disagree": 0}, "on_each_pair's_order": {"agree": 9, "disagree": 0, "too_close_to_tell": 1}}, "PBEsol against r²SCAN": {"on_each_member's_sign": {"agree": 5, "disagree": 0}, "on_each_pair's_order": {"agree": 9, "disagree": 0, "too_close_to_tell": 1}, "mean_difference": 0.264, "mean_absolute_difference_as_percent_of_the_mean_size": 7.1, "mean_absolute_difference_in_changes_between_members_as_percent_of_their_mean_size": 21.3}, "RPBE against r²SCAN": {"on_each_member's_sign": {"agree": 5, "disagree": 0}, "on_each_pair's_order": {"agree": 10, "disagree": 0}, "mean_difference": -0.754, "mean_absolute_difference_as_percent_of_the_mean_size": 20.4, "mean_absolute_difference_in_changes_between_members_as_percent_of_their_mean_size": 16.3}}}]}